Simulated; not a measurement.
{"formula": "Ba3P2", "space_group": "P-3m1", "property": "Bader charges", "method": {"name": "r²SCAN+rVV10, with Bader's analysis of the density", "program": "our DFT code", "known_error": "In our tests on over 100 crystals, our DFT code's and VASP's mean charges of an element differed by 0.01 e in the median, and by about 0.3 e at most, in perchlorates, where our DFT code's match a calculation with all the electrons."}, "notes": ["A Bader charge is not an oxidation state: in a salt it's usually smaller, and in an alloy it also counts how the atoms share the space.", "Our own script averages the atoms' charges, and gives any maximum of the density on a bond between two like atoms of a non-metal or metalloid to those atoms."], "caution": "The crystal's structure or ground state is in some doubt; see the notes after the results.", "structure": {"cell": {"a": 5.444, "c": 6.86}, "sites": [["Ba", "1a", 0, 0, 0], ["Ba", "2d", "1/3", "2/3", 0.3026], ["P", "2d", "1/3", "2/3", 0.7843]], "relaxed_in": "r²SCAN+rVV10", "starting_structure": "a calculated one from the Alexandria database"}, "values": {"mean_charges_e": {"Ba": 1.27, "P": -1.91}, "mean_basin_volumes_Å3": {"Ba": 29.8, "P": 43.3}}, "ground_state": {"method": "r²SCAN+rVV10", "program": "our DFT code", "energy_above_hull_meV_per_atom": 26, "magnetic_order": "none"}, "notes_on_the_results": {"notes": ["The remaining notes are on the crystal's structure and ground state.", "The crystal lies 26 meV per atom above another structure of this formula, one from the Materials Project in space group I-42d.", "In r²SCAN+rVV10, a gap as narrow as this crystal's is often half the real one, or less."]}, "run_times": {"this_property": ["Our DFT code, r²SCAN+rVV10 single point with Bader charges (5 atoms, 288 k-points): 9 s on 4 vCPUs (AMD EPYC)."]}}